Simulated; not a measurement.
{"formula": "RbCaCeBr6", "space_group": "P-31c", "property": "effective masses", "method": {"name": "r²SCAN+U without spin–orbit coupling or phonons, as the bare bands' conductivity masses, averaged over each edge's carriers at 300 K", "program": "The DFT code and BoltzTraP2 26.3.1"}, "notes": ["A carrier's mass is the harmonic mean over directions.", "The distance to the next band is the least at one k-point, among the states within 0.1 eV of the edge.", "A density-of-states mass is that of one band with both spins which would hold as many carriers.", "Spin–orbit coupling splits a degenerate valence top, and can make the holes' density-of-states mass lighter.", "The moments are held in their order, which a real crystal may have lost at 300 K. Another order, even of nearly the same energy, can halve or double a heavy mass.", "Values are capped at 50 mₑ. A heavier mass is only rough, and the interpolation's noise can make it far too light.", "These masses can depend strongly on the U, and with the same U two codes differed by a quarter in one of our tests. Real carriers in such a crystal may hop as small polarons, which are left out.", "The remaining notes are on the crystal's structure and ground state.", "In our tests on UO₂, CeO₂ and CeF₃, the gap in r²SCAN+U was about 1 to 3 eV too narrow (against the measured gaps in Chen and Kaltsoyannis, J. Phys. Chem. C 126, 11426, 2022; Lukens et al., Chemical Science, 2023; and Itoh et al., Journal of Luminescence, 2009).", "r²SCAN+U can choose the wrong magnetic order, or give one to a crystal that really has none."], "caution": "Some of these results are doubtful; see the notes after them.", "structure": {"cell": {"a": 7.585, "c": 14.665}, "sites": [["Rb", "2b", 0, 0, 0], ["Ca", "2c", "1/3", "2/3", 0.25], ["Ce", "2d", "2/3", "1/3", 0.25], ["Br", "12i", 0.0026, 0.373, 0.1369]], "relaxed_in": "r²SCAN+U (U = 1 eV on Ce)", "starting_structure": "a calculated one from the Alexandria database"}, "values": {"electron_mass_mₑ": "over 50", "electron_masses_by_direction_mₑ": {"in the ab plane": "over 50", "along c": "over 50"}, "electron_density_of_states_mass_mₑ": 32, "effective_density_of_conduction_states_at_300_K_per_cm3": 4.5e+21, "conduction_bottom_at": "M", "distance_to_the_next_conduction_band_of_its_spin_eV": 0.0, "distance_to_the_conduction_bottom_of_the_other_spin_eV": 0.86, "hole_mass_mₑ": "over 50", "hole_masses_by_direction_mₑ": {"in the ab plane": "over 50", "along c": "over 50"}, "hole_density_of_states_mass_mₑ": 22, "effective_density_of_valence_states_at_300_K_per_cm3": 2.7e+21, "valence_top_at": "M", "distance_to_the_next_valence_band_of_its_spin_eV": 0.0, "distance_to_the_valence_top_of_the_other_spin_eV": 1.51}, "ground_state": {"method": "r²SCAN+U", "program": "dft", "energy_above_hull_meV_per_atom": 16, "magnetic_order": "ferromagnetic", "kind_of_order_is_decided_in_this_method": false}, "notes_on_the_results": {"notes": ["Electrons, whose edge lies at M: 350 mₑ in the ab plane and 4700 along c, with a harmonic mean of 500. Their density-of-states mass, that of one band with both spins which would hold as many carriers as all their valleys do, is 31.6 mₑ. Two bands of one spin meet at the edge, to within 5 meV. The other spin's edge lies about 0.86 eV higher.", "Holes, whose edge lies at M: 30000 mₑ in the ab plane and over 100000 along c, with a harmonic mean of 42000. Their density-of-states mass, that of one band with both spins which would hold as many carriers as all their valleys do, is 22.4 mₑ. Two bands of one spin meet at the edge, to within 5 meV. The other spin's edge lies about 1.51 eV lower.", "The gap of these bands, 2.14 eV, is well under HSE06's, 4.82, so their edges may be other states than the real ones, or have other shapes.", "The conduction band may be cerium's 4f, which r²SCAN misplaces.", "A check of the slopes at some points suggests that the interpolation makes the electrons about 8% too heavy.", "A check of the slopes at some points suggests that the interpolation makes the holes about 11% too heavy.", "The remaining notes are on the crystal's structure and ground state.", "The magnetic order is undecided, since the lowest states are too close to rank with confidence. The spins lie 7.6 Å or more apart and hardly couple, so they would be paramagnetic at all but the lowest temperatures."], "on_the_method": {"known_error": "We have no test on magnets or on bands as narrow as its electrons' and holes', whose masses depend strongly on the functional and the U, and whose real carriers often hop as small polarons."}}, "run_times": {"this_property": ["r²SCAN+U single point with band energies, 5 runs (18 atoms, 75 k-points, spin-polarised): from 29 s (bands at 24 k-points) to 3.5 min (bands at 320 k-points) on 16 vCPUs, summing to 6.9 min.", "BoltzTraP2, band interpolation and Boltzmann transport (18 atoms, 8 bands, 12 irreducible k-points): 3 s on 4 vCPUs (Intel Xeon).", "Together these used 1.8 vCPU-hours."]}}